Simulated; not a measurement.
{"formula": "RbNa4I5", "space_group": "C2/m", "property": "orbital make-up of the electronic states", "method": {"name": "r²SCAN+rVV10, with Löwdin's projections of the states", "program": "our DFT code", "known_error": "In our tests on 61 crystals, our DFT code and VASP agreed within 0.05 eV on a centre and 1 point on a share nine times in ten, but another choice of orbitals often changes a share by 10 to 60% of itself, and typically moves a centre by 0.1 eV, or by 0.3 for an early metal's d and 0.7 for a metal's p."}, "notes": ["Our DFT code projects the states on free atoms' orbitals, made orthogonal by Löwdin's method, and our own script averages over energy, so counts and shares are approximate.", "A shell's centre is the mean energy of the middle 80% of its filled states, over all its element's atoms, and its marks are the means around their 10% and 90% points. Its count includes its share of the bonds, so a formally empty shell has one too.", "Energies are from the valence-band top, and states are counted down to −17 eV. A shell may have gaps between its marks, so its centre is a mean and needn't be a level. Weight in a distant band can pull a mark far out, and the centre too.", "The shares of the highest filled and the lowest empty state are means over any states that are degenerate with them. Those within 0.3 eV can differ, since a flatter band nearby can outweigh that state.", "These states are calculated without spin–orbit coupling, which would split I 5p and Rb 4p.", "The remaining notes are on the crystal's structure and ground state.", "The gap of a halide in r²SCAN+rVV10 is typically 25 to 35% too narrow, by our tests.", "With spin–orbit coupling a gap in r²SCAN+rVV10 is usually too narrow, so it needn't be nearer the real one than the gap without."], "caution": "Some of these results are doubtful; see the notes after them.", "structure": {"cell": {"a": 15.452, "b": 4.623, "c": 11.526, "beta": 119.58}, "sites": [["Rb", "2a", 0, 0, 0], ["Na", "4i", 0.2024, 0, 0.7887], ["Na", "4i", 0.4059, 0, 0.6009], ["I", "2c", 0, 0, 0.5], ["I", "4i", 0.2074, 0, 0.3191], ["I", "4i", 0.3874, 0, 0.1154]], "relaxed_in": "r²SCAN+rVV10", "starting_structure": "a calculated one from the Alexandria database"}, "values": {"filled_shells": {"Rb 4p": {"electrons_per_atom": 6.0, "centre_eV": -9.48, "lower_mark_eV": -9.7, "upper_mark_eV": -9.4}, "I 5p": {"electrons_per_atom": 5.7, "centre_eV": -0.86, "lower_mark_eV": -1.7, "upper_mark_eV": -0.2}}, "shares_within_0.3_eV_of_the_valence_band_top_percent": {"I 5p": 99, "the rest": 1}, "shares_within_0.3_eV_of_the_conduction_band_bottom_percent": {"I 5p": 3, "the rest": 97}, "shares_of_the_highest_filled_state_percent": {"I 5p": 99, "the rest": 1}, "shares_of_the_lowest_empty_state_percent": {"the rest": 100}}, "ground_state": {"method": "r²SCAN+rVV10", "program": "our DFT code", "energy_above_hull_meV_per_atom": 20, "magnetic_order": "none"}, "notes_on_the_results": {"notes": ["The highest energy at which Rb 4p holds most of the states is −9.33 eV, and the next band begins 7.20 eV above that.", "The rest of the states lies in shells that aren't named, such as most elements' outer s, or in no orbital, as between the atoms. At the conduction-band bottom it is so large that the named shells are a poor description. Most metals' empty p shells aren't projected on, so their neighbours' counts and shares take in part of that weight."]}, "run_times": {"this_property": ["Our DFT code, r²SCAN+rVV10 single point with density of states (10 atoms, 6×6×6 k-mesh, 13×13×13 k-mesh for the density of states): 2.4 min on 16 vCPUs (Intel Xeon)."]}}